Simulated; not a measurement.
{"formula": "Sr3NiIrO6", "space_group": "R-3c", "property": "electric field gradients and quadrupole couplings", "method": {"name": "r²SCAN+U (U = 2.4 eV on Ni)", "program": "our DFT code", "known_error": "These runs use our DFT code's usual PAW data, as the ground state did."}, "notes": ["The gradients are for atoms at rest. Vzz is the tensor's principal value of largest size. A coupling is the size of eQVzz/h, for the isotope's tabulated quadrupole moment Q (Stone, IAEA, INDC(NDS)-0833, 2021).", "Spin–orbit coupling is left out, which can move the gradients at and beside Ir. In our tests it moved some heavy elements' by next to nothing, and Bi's in Bi₂Se₃ by over half.", "The gradient at Ir depends on how its open d shell is filled, which spin–orbit coupling, left out here, can change. In our tests on four salts of Fe with nearly degenerate d orbitals, the splittings were mostly 1.6 to 3 times too large.", "The remaining notes are on the crystal's structure and ground state.", "The magnetic orders were compared without spin–orbit coupling, which is strong on Ir, and can change which is lowest.", "r²SCAN+U can choose the wrong magnetic order, or give one to a crystal that really has none."], "caution": "Some of these results are doubtful; see the notes after them.", "values": {"sites": {"Sr": {"Vzz_1e21_V_per_m2": 3.9, "asymmetry": 0.58, "isotope": "87Sr", "quadrupole_coupling_size_MHz": 28.8, "highest_NQR_line_MHz": 4.66}, "Ni": {"Vzz_1e21_V_per_m2": 6.05, "asymmetry": 0.57, "isotope": "61Ni", "quadrupole_coupling_size_MHz": 23.7, "highest_NQR_line_MHz": 12.5}, "Ir": {"Vzz_1e21_V_per_m2": -25.7, "asymmetry": 0.37, "Vzz_axis": "towards a neighbouring O", "isotope": "191Ir", "quadrupole_coupling_size_MHz": 506, "highest_NQR_line_MHz": 259}, "O": {"Vzz_1e21_V_per_m2": 7.15, "asymmetry": 0.89, "isotope": "17O", "quadrupole_coupling_size_MHz": 4.43, "highest_NQR_line_MHz": 1.19}}}, "structure": {"cell": {"a": 9.587, "c": 11.201}, "sites": [["Sr", "18e", 0.3641, 0, 0.25], ["Ni", "6a", 0, 0, 0.25], ["Ir", "6b", 0, 0, 0], ["O", "36f", 0.0247, 0.1734, 0.3856]], "relaxed_in": "r²SCAN+U (U = 2.4 eV on Ni)", "starting_structure": "a calculated one from the Materials Project"}, "ground_state": {"method": "r²SCAN+U", "program": "our DFT code", "energy_above_hull_meV_per_atom": 10, "magnetic_order": "ferrimagnetic", "kind_of_order_is_decided_in_this_method": false}, "notes_on_the_results": {"notes": ["By Löwdin's projections in our DFT code, Ir's d orbitals hold 7.06 electrons, and dxy + dx²−y² − (dxz + dyz)/2 − dz² is −0.44, with z along the axis of Vzz. These counts move charge from anions to cations, so they compare only between sites with like neighbours, and to about 0.03 electron. A positive imbalance makes Vzz more positive, but uneven p orbitals, which aren't counted, often outweigh it.", "The gradient at Ir is less sure than the known error says.", "The gradient at Ni is less sure than the known error says. In our repeats of gradients over 0.3 × 10²¹ V/m² that passed our other checks, our DFT code's and VASP's sizes differed by over a quarter at 17 of 48 sites of Ni, against 4% of the sites of most other elements.", "The gradients are those of the magnetic state, whose order, uneven filling of the orbitals or slight distortion can give a site a gradient or an asymmetry that the structure's symmetry forbids. Where it makes a site's atoms differ, the largest is given. Vzz runs from +3.55 to +3.90 at Sr and from +6.15 to +7.15 at O. An NQR line leaves out the hyperfine field of that order, which would split it.", "Where the asymmetry is near 1, Vzz's sign and axis say little.", "The remaining notes are on the crystal's structure and ground state.", "A distortion to a lower symmetry strains the crystal by up to 1.0% and shifts atoms by up to 0.06 Å, which is averaged out in the structure that is given.", "The electrons with a U may settle in several states, and this is the lowest that a search found in this cell.", "The crystal has moments on Ir, which has no U, and in our tests on such compounds so narrow a gap in r²SCAN+U was typically a seventh of HSE06's.", "We don't give the band gap with spin–orbit coupling, which is in doubt."]}, "run_times": {"this_property": ["Our DFT code, r²SCAN+U single point with electric field gradients (44 atoms, 250 k-points, spin-polarised): 10 min on 16 vCPUs (Intel Xeon).", "Our DFT code, r²SCAN+U single point (44 atoms, 250 k-points, spin-polarised): 3.4 min on 32 vCPUs (AMD EPYC).", "Together these used 4.5 vCPU-hours."]}}